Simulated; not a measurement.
{"formula": "Sr2Ag4ZnGa3", "space_group": "P-4m2", "property": "orbital make-up of the electronic states", "method": {"name": "r²SCAN, with Löwdin's projections of the states", "program": "our DFT code", "known_error": "In our tests on 61 crystals, our DFT code and VASP agreed within 0.05 eV on a centre and 1 point on a share nine times in ten, but another choice of orbitals often changes a share by 10 to 60% of itself, and typically moves a centre by 0.1 eV, or by 0.3 for an early metal's d and 0.7 for a metal's p."}, "notes": ["Our DFT code projects the states on free atoms' orbitals, made orthogonal by Löwdin's method, and our own script averages over energy, so counts and shares are approximate.", "A shell's centre is the mean energy of the middle 80% of its filled states, over all its element's atoms, and its marks are the means around their 10% and 90% points. Its count includes its share of the bonds, so a formally empty shell has one too.", "In our tests against measurement (in arXiv:1505.05245 and arXiv:2007.11150), r²SCAN put the d states of Zn and Cd 1.6 to 3.2 eV too high.", "Energies are from the Fermi level, and states are counted down to −12 eV, or −17 for Zn 3d, Ga 4s and Ga 4p. A shell may have gaps between its marks, so its centre is a mean and needn't be a level. Weight in a distant band can pull a mark far out, and the centre too.", "Densities of states are of both spins, and are converged to about 5%, except beside narrow peaks and in dips. Those at the Fermi level are averaged over about 0.1 eV, so beside a steep edge they take in its tail.", "The rest of the states lies in shells that aren't named, such as most elements' outer s, or in no orbital, as between the atoms. Most metals' empty p shells aren't projected on, so their neighbours' counts and shares take in part of that weight.", "The empty d shell of Sr is projected on for the shares, and not for the counts.", "The d shell of Sr is wide enough to take in part of the neighbours' states, so its weight at the Fermi level can be too high."], "values": {"filled_shells": {"Ag 4d": {"electrons_per_atom": 9.8, "centre_eV": -5.22, "lower_mark_eV": -6.1, "upper_mark_eV": -4.4}, "Zn 3d": {"electrons_per_atom": 10.0, "centre_eV": -7.52, "lower_mark_eV": -7.7, "upper_mark_eV": -7.0}, "Ga 4s": {"electrons_per_atom": 1.5, "centre_eV": -6.22, "lower_mark_eV": -8.1, "upper_mark_eV": -1.7}, "Ga 4p": {"electrons_per_atom": 2.8, "centre_eV": -2.22, "lower_mark_eV": -5.6, "upper_mark_eV": -0.3}}, "states_at_the_fermi_level_per_eV_per_atom": 0.53, "mean_states_per_eV_per_atom_in_ranges_from_the_fermi_level": {"−1.5 to 0 eV": 0.43, "−0.3 to 0 eV": 0.51, "0 to 0.3 eV": 0.49, "0 to 1.5 eV": 0.4}, "shares_at_the_fermi_level_percent": {"Ga 4p": 48, "Sr 4d": 26, "Ag 4d": 6, "Ga 4s": 3, "the rest": 17}, "states_at_the_fermi_level_per_eV_per_atom_of_its_element": {"Sr 4d": 0.69, "Ag 4d": 0.078, "Zn 3d": 0.008, "Ga 4s": 0.052, "Ga 4p": 0.85}}, "structure": {"cell": {"a": 4.505, "c": 10.743}, "sites": [["Sr", "2g", 0, 0.5, 0.251], ["Ag", "1a", 0, 0, 0], ["Ag", "1b", 0.5, 0.5, 0], ["Ag", "2g", 0, 0.5, 0.6288], ["Zn", "1c", 0.5, 0.5, 0.5], ["Ga", "1d", 0, 0, 0.5], ["Ga", "2g", 0, 0.5, 0.8722]], "relaxed_in": "r²SCAN", "starting_structure": "a calculated one from the Alexandria database"}, "ground_state": {"method": "r²SCAN", "program": "our DFT code", "energy_above_hull_meV_per_atom": 57, "magnetic_order": "none"}, "notes_on_the_results": {"notes": ["Within 1.5 eV of the Fermi level the density of states, per eV and atom and averaged over about 0.1 eV, is highest (0.53) at the Fermi level. Within 1.5 eV of the Fermi level it is lowest (0.29) at the lower end of that range."]}, "run_times": {"this_property": ["Our DFT code, r²SCAN single point with density of states, 2 runs (10 atoms, 256 k-points, 1,350-point k-mesh for the density of states): 35 to 36 s each on 16 vCPUs (AMD EPYC).", "Of these, the runs added for the analysis of the shells (methods run: r²SCAN) used 9.6 vCPU-minutes.", "Of these, the runs added for the analysis of the Fermi level (methods run: r²SCAN) used 9.3 vCPU-minutes.", "A calculation may also rest on runs that weren't added for it."]}}